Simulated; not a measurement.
{"formula": "Th3PaSe4", "space_group": "I4/mmm", "property": "Bader charges", "method": {"name": "r²SCAN+rVV10, with Bader's analysis of the density", "program": "our DFT code", "known_error": "In our tests on over 100 crystals, our DFT code's and VASP's mean charges of an element differed by 0.01 e in the median, and by about 0.3 e at most, in perchlorates, where our DFT code's match a calculation with all the electrons."}, "notes": ["A Bader charge is not an oxidation state: in a salt it's usually smaller, and in an alloy it also counts how the atoms share the space.", "Our own script averages the atoms' charges, and gives any maximum of the density on a bond between two like atoms of a non-metal or metalloid to those atoms.", "Electrons between the atoms, as in an electride, count as an atom's unless the density has a maximum there.", "The values leave out spin–orbit coupling.", "The remaining notes are on the crystal's structure and ground state.", "Few compounds of Pa have been made, so a missing competing phase is likelier than usual.", "DFT can miss strong correlation in the 5f bands of protactinium, so the real states at the Fermi level may be quite different."], "values": {"mean_charges_e": {"Th": 1.68, "Pa": 1.57, "Se": -1.65}, "mean_basin_volumes_Å3": {"Th": 23.6, "Pa": 23.4, "Se": 27.1}}, "structure": {"cell": {"a": 5.875, "c": 11.747}, "sites": [["Th", "2a", 0, 0, 0], ["Th", "4d", 0, 0.5, 0.25], ["Pa", "2b", 0, 0, 0.5], ["Se", "4c", 0, 0.5, 0], ["Se", "4e", 0, 0, 0.2534]], "relaxed_in": "r²SCAN+rVV10", "starting_structure": "a calculated one from the Alexandria database"}, "ground_state": {"method": "r²SCAN+rVV10", "program": "our DFT code", "energy_above_hull_meV_per_atom": 45, "magnetic_order": "none"}, "run_times": {"this_property": ["Our DFT code, r²SCAN+rVV10 single point with Bader charges (8 atoms, 432 k-points): 22 s on 4 vCPUs (AMD EPYC)."]}}